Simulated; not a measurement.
{"formula": "Sr2CeO4", "space_group": "Pbam", "property": "Bader charges", "method": {"name": "r²SCAN, with Bader's analysis of the density", "program": "our DFT code", "known_error": "In our tests on over 100 crystals, our DFT code's and VASP's mean charges of an element differed by 0.01 e in the median, and by about 0.3 e at most, in perchlorates, where our DFT code's match a calculation with all the electrons."}, "notes": ["A Bader charge is not an oxidation state: in a salt it's usually smaller, and in an alloy it also counts how the atoms share the space.", "Our own script averages the atoms' charges, and gives any maximum of the density on a bond between two like atoms of a non-metal or metalloid to those atoms.", "The remaining notes are on the crystal's structure and ground state.", "The gap in r²SCAN is typically 20 to 30% too narrow, by our tests."], "structure": {"cell": {"a": 6.118, "b": 10.336, "c": 3.617}, "sites": [["Sr", "4g", 0.0637, 0.3207, 0], ["Ce", "2b", 0, 0, 0.5], ["O", "4g", 0.2267, 0.0431, 0], ["O", "4h", 0.1434, 0.8058, 0.5]], "relaxed_in": "r²SCAN", "starting_structure": "a calculated one from the Materials Project"}, "values": {"mean_charges_e": {"Sr": 1.58, "Ce": 2.29, "O": -1.36}, "mean_basin_volumes_Å3": {"Sr": 17.1, "Ce": 16.1, "O": 16.0}}, "ground_state": {"method": "r²SCAN", "program": "our DFT code", "energy_above_hull_meV_per_atom": 0, "magnetic_order": "none"}, "run_times": {"this_property": ["Our DFT code, r²SCAN single point with Bader charges (14 atoms, 162 k-points): 34 s on 4 vCPUs (AMD EPYC)."]}}